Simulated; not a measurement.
{"formula": "AgIn2SbTe2", "space_group": "Cmc2_1", "property": "point defect", "of": {"defect": "Ag vacancy"}, "method": {"name": "DD-RSH-CAM supercell at one k-point, with the atoms held where r²SCAN+rVV10 left them after a search in PBEsol, and corrected for its size", "program": "VASP 6.6.1, with our DFT code for the band gap and the permittivities, and pydefect 0.10.1 for the correction"}, "notes": ["Charges from +1 to −1 were calculated, in a supercell of 48 atoms whose images lie 10.9 Å apart. There, at one mean-value k-point, away from Γ, VASP relaxed eight defect structures with PBEsol, and then, with r²SCAN+rVV10, the best at each charge that the defect held. A relaxation stops, often at its first step in the second functional, once it is predicted to gain under 4 meV more in the first or 8 meV in the second, and that gain is counted. One that runs out of steps may have up to 50 meV left. The size correction (after Kumagai and Oba) uses a static permittivity of 13.1 to 16.0 by axis, from our DFT code's perturbation theory with r²SCAN. That functional gives this crystal a direct gap of only 0.37 eV, so the permittivity is a rough one, from a coarse k-mesh that avoids the points of high symmetry.", "A shallow level's depth isn't the hybrid's own, since the model takes its mass and permittivity from the study in r²SCAN.", "The remaining notes are on the crystal's structure and ground state.", "r²SCAN+rVV10 puts Cu's and Ag's filled d levels too high, so such a compound's gap is typically 0.6 to 1.1 eV too narrow, and can close."], "caution": "Some of these results are doubtful; see the notes after them.", "structure": {"cell": {"a": 13.727, "b": 7.895, "c": 7.571}, "sites": [["Ag", "4a", 0, 0.1789, 0], ["In", "8b", 0.154, 0.3202, 0.4859], ["Sb", "4a", 0, 0.1376, 0.3532], ["Te", "8b", 0.168, 0.3369, 0.8666]], "relaxed_in": "r²SCAN+rVV10", "starting_structure": "a calculated one from the Alexandria database"}, "values": {"host_band_gap_eV": 0.55, "stable_charges": [0, -1], "transition_levels": [{"charges": "0/-1", "above_valence_band_eV": 0.07, "below_conduction_band_eV": 0.48, "kind": "shallow acceptor"}]}, "ground_state": {"method": "r²SCAN+rVV10", "program": "our DFT code", "energy_above_hull_meV_per_atom": 85, "magnetic_order": "none"}, "notes_on_the_results": {"notes": ["Those differ slightly, which adds to the error of any difference between the runs, and can by itself fail a check.", "VASP then ran DD-RSH-CAM on three of the defect's structures and on the perfect cell, with the atoms held. Those are the states that were stable in r²SCAN or might become so, and the hybrid hasn't tested any other charge. The valence-band top is the perfect cell's highest level, moved by r²SCAN's step from its k-point to the true top, and the gap of 0.5 eV is DD-RSH-CAM's by our DFT code. These values leave out spin–orbit coupling, which narrows the ground state's gap by 0.08 eV. DD-RSH-CAM's share of exact exchange falls from 100% at short range to 8% at long range, which is the inverse of the crystal's electronic permittivity, and is half way between at 0.4 Å.", "As the Fermi level rises through the gap, the defect's charge goes from 0 to −1. (0/−1) is shallow: no deeper state of its hole was found, and a hydrogen-like model with a calculated band mass of 1 free-electron masses binds it by roughly 0.068 eV. No positive state was found to be stable in the gap (though the crossing (+1/−1) lies only 0.04 eV inside the valence band).", "Counting from the valence-band top, the study from r²SCAN+rVV10's energies, in HSE06's gap of 0.5 eV, has (0/−1) shallow, about 0.068 eV from the valence-band top by a hydrogen-like model.", "At a charge of −1, its 2 nearest Sb (at first 2.69 to 2.73 Å away) move about 0.4 Å inwards, and its 2 nearest Te (at first 2.81 Å away) move about 0.2 Å inwards."], "on_the_method": {"known_error": "This sort of defect wasn't checked systematically, but donors' levels deeper than 0.1 eV were 0.4 eV from measured ones on average, and anion vacancies' 0.2 eV."}}, "run_times": {"this_property": ["Our DFT code, r²SCAN DFPT permittivity and Born charges with their ground state (12 atoms, 96 k-points, further k-points of its own for the field's response): 6.6 min on 16 vCPUs (Intel Xeon).", "Our DFT code, RPA@r²SCAN dielectric matrix at one q-point with its ground state (12 atoms, 1 k-point, 1,711 empty bands, 150 eV screening cutoff): 54 s on 16 vCPUs (Intel Xeon).", "Our DFT code, DD-RSH-CAM single point, 2 runs (12 atoms, 36 k-points): 3.5 to 3.8 min each on 16 vCPUs (Intel Xeon).", "Our DFT code, DD-RSH-CAM's screened stand-in single point with band energies, 2 runs (12 atoms, 36 k-points): 4.0 min (bands at 3 k-points) and 4.4 min (bands at 4 k-points) on 16 vCPUs (Intel Xeon).", "Our DFT code, r²SCAN single point, 2 runs (12 atoms): 17 s (3×3×3 k-mesh) and 32 s (96 k-points) on 4 vCPUs (AMD EPYC).", "Our DFT code, r²SCAN single point with band energies (12 atoms, 72 k-points, bands at 76 k-points): 24 s on 16 vCPUs (AMD EPYC).", "Our DFT code, r²SCAN single point with band energies, 5 runs (12 atoms, 72 k-points): from 34 s (bands at 7 k-points) to 37 s (bands at 10 k-points) on 4 vCPUs (AMD EPYC), summing to 2.9 min.", "Our DFT code, HSE06 single point with band energies, 2 runs (12 atoms, 36 k-points): 3.8 min (bands at 4 k-points) and 5.8 min (bands at 3 k-points) on 16 vCPUs (Intel Xeon).", "Our DFT code, HSE06 single point (12 atoms, 36 k-points): 4.2 min on 16 vCPUs (Intel Xeon).", "Our DFT code, r²SCAN single point with band energies (12 atoms, 60 k-points, bands at 4 k-points): 22 s on 4 vCPUs (Intel Xeon).", "Our DFT code, r²SCAN DFPT permittivity and Born charges with their ground state (12 atoms, 3×3×3 k-mesh): 3.1 min on 16 vCPUs (AMD EPYC).", "Our DFT code, r²SCAN DFPT Γ-point phonons with their ground state (12 atoms, 3×3×3 k-mesh): 54 min on 16 vCPUs (Intel Xeon).", "pydefect, finite-size charge corrections, 9 runs: 2 to 4 s each on 4 vCPUs, summing to 22 s.", "Its runs, timed or not, include those on the perfect crystal, and the semilocal search for the defect's structures."]}}